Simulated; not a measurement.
{"formula": "ZrS2", "space_group": "P-3m1", "property": "band gap", "method": {"name": "HSE06, without phonons or spin–orbit coupling, but for the values that name the coupling", "program": "dft", "known_error": "In our tests on 150 semiconductors to which it gave 1 to 4 eV, HSE06 missed the measured gap by 0.3 eV on average, and was up to about 1 eV too narrow in ionic ones."}, "notes": ["HSE06's band edges were sought on its k-mesh, at points where the ground state's bands lie at or near their edges, and where its own levels pointed to a narrower gap. So a place that symmetry doesn't fix is usually taken from those bands, and is only rough.", "Coordinates of k are in the reciprocal axes of the conventional cell.", "The remaining notes are on the crystal's structure and ground state.", "A crystal with this formula and space group has been made, but this one began from another, predicted structure, and needn't have the same arrangement of atoms."], "values": {"band_gap_eV": 1.67, "gap_type": "indirect", "valence_top_at": "near k = (0.06, 0.03, 0)", "conduction_bottom_at": "L", "least_direct_gap_eV": 2.39, "least_direct_gap_at": "Γ", "band_gap_with_spin_orbit_eV": 1.67}, "measured": ["Measured: band gap 1.82 eV.", "Measured: band gap 1.68 eV (1T octahedral layered)."], "structure": {"cell": {"a": 3.674, "c": 5.862}, "sites": [["Zr", "1a", 0, 0, 0], ["S", "2d", "1/3", "2/3", 0.2461]], "relaxed_in": "r²SCAN+rVV10", "starting_structure": "a guess, made by putting other elements into another crystal's structure, and relaxing or resizing it with learned potentials"}, "ground_state": {"method": "r²SCAN+rVV10", "program": "dft", "energy_above_hull_meV_per_atom": 0, "band_gap_eV": 1.16, "magnetic_order": "none"}, "notes_on_the_results": {"notes": ["Spin–orbit coupling doesn't change the gap in r²SCAN on this structure, and so is taken not to change HSE06's.", "The remaining notes are on the crystal's structure and ground state.", "The crystal's relaxation began in space group P-3m1 with 9 atoms in the primitive cell, and ended within 0.03 Å of a smaller cell in that group."]}, "run_times": {"this_property": ["HSE06 single point with band energies (3 atoms, 288 k-points, bands at 3 k-points): 8 s on 16 vCPUs (AMD EPYC).", "r²SCAN single point, 2 runs (3 atoms): 3 s (144 k-points) and 4 s (700 k-points) on 4 vCPUs (AMD EPYC).", "r²SCAN single point with band energies, 2 runs (3 atoms, 144 k-points): 4 s (bands at 41 k-points) and 6 s (bands at 127 k-points) on 4 vCPUs (AMD EPYC).", "r²SCAN+SOC single point with band energies (3 atoms, 144 k-points, with a search for the band edges over many further k-points): 6 s on 4 vCPUs (AMD EPYC).", "Together these used 3.7 vCPU-minutes.", "Of these, the runs added for a study of the band edges with spin–orbit coupling (methods run: r²SCAN, r²SCAN+SOC) used 92 vCPU-seconds.", "A calculation may also rest on runs that weren't added for it."]}}